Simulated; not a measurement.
{"formula": "Fr2SiO2(OH)2", "space_group": "P-1", "property": "electric field gradients and quadrupole couplings", "method": {"name": "r²SCAN", "program": "dft", "known_error": "In our tests on 74 crystals, 83 quadrupole couplings of various elements lay typically 10% from the measured ones, and within 25% four times in five, though small ones can be far off."}, "notes": ["The gradients are for atoms at rest. Vzz is the tensor's principal value of largest size. A coupling is the size of eQVzz/h, for the isotope's tabulated quadrupole moment Q (Stone, IAEA, INDC(NDS)-0833, 2021). A site's number counts its element's sites in the structure's order.", "We haven't compared a gradient at Fr1 and Fr2 with measurement, so the known error doesn't cover it.", "Our tests had no ²H. Where water or a CH₃, NH₃ or NH₄ group turns, a measured coupling is an average, and can be far smaller.", "The values leave out spin–orbit coupling.", "The remaining notes are on the crystal's structure and ground state.", "Nearly all the compounds of Fr from which the hull is built are copies of like elements' compounds, so a missing competing phase is likelier than usual.", "The gap in r²SCAN is typically 20 to 30% too narrow, by our tests."], "caution": "Some of these results are doubtful; see the notes after them.", "values": {"sites": {"Fr1": {"Vzz_1e21_V_per_m2": -21.3, "asymmetry": 0.27}, "Fr2": {"Vzz_1e21_V_per_m2": 12.6, "asymmetry": 0.23}, "H1": {"Vzz_1e21_V_per_m2": 1.78, "asymmetry": 0.1, "isotope": "2H", "quadrupole_coupling_size_MHz": 0.123, "highest_NQR_line_MHz": 0.096}, "H2": {"Vzz_1e21_V_per_m2": 3.48, "asymmetry": 0.06, "isotope": "2H", "quadrupole_coupling_size_MHz": 0.241, "highest_NQR_line_MHz": 0.184}, "Si": {"Vzz_1e21_V_per_m2": -4.4, "asymmetry": 0.81}, "O1": {"Vzz_1e21_V_per_m2": 11.6, "asymmetry": 0.54, "Vzz_axis": "at 14° to the line to its nearest atom, an H", "isotope": "17O", "quadrupole_coupling_size_MHz": 7.2, "highest_NQR_line_MHz": 2.06}, "O2": {"Vzz_1e21_V_per_m2": 3.64, "asymmetry": 0.14, "Vzz_axis": "towards a neighbouring Si", "isotope": "17O", "quadrupole_coupling_size_MHz": 2.26, "highest_NQR_line_MHz": 0.674}, "O3": {"Vzz_1e21_V_per_m2": 8.18, "asymmetry": 0.59, "Vzz_axis": "at 21° to the line to its nearest atom, an H", "isotope": "17O", "quadrupole_coupling_size_MHz": 5.06, "highest_NQR_line_MHz": 1.43}, "O4": {"Vzz_1e21_V_per_m2": 4.36, "asymmetry": 0.52, "Vzz_axis": "towards a neighbouring Si", "isotope": "17O", "quadrupole_coupling_size_MHz": 2.7, "highest_NQR_line_MHz": 0.772}}}, "structure": {"cell": {"a": 6.454, "b": 6.278, "c": 8.034, "alpha": 89.96, "beta": 71.01, "gamma": 90.5}, "sites": [["Fr", "2i", 0.1656, 0.2636, 0.3301], ["Fr", "2i", 0.2157, 0.7547, 0.0092], ["H", "2i", 0.34, 0.6334, 0.5175], ["H", "2i", 0.311, 0.9564, 0.5822], ["Si", "2i", 0.3595, 0.2726, 0.7205], ["O", "2i", 0.2319, 0.0513, 0.678], ["O", "2i", 0.3478, 0.2593, 0.9213], ["O", "2i", 0.3828, 0.7474, 0.4191], ["O", "2i", 0.2444, 0.477, 0.668]], "relaxed_in": "r²SCAN", "starting_structure": "a guess, made by putting other elements into another crystal's structure, with its cell estimated from like compounds, by learned potentials and a fit to DFT's volumes"}, "ground_state": {"method": "r²SCAN", "program": "dft", "energy_above_hull_meV_per_atom": 9, "magnetic_order": "none"}, "notes_on_the_results": {"notes": ["By Löwdin's projections, O1's p orbital along the axis of Vzz holds 1.50 electrons, and the two across it 1.85 each on average; O3's p orbital along the axis of Vzz holds 1.54 electrons, and the two across it 1.81 each on average; O4's p orbital along the axis of Vzz holds 1.65 electrons, and the two across it 1.80 each on average. These counts move charge from anions to cations, so they compare only between sites with like neighbours, and to about 0.03 electron. In our tests such counts followed large changes of a gradient, but not always those of about 10%.", "Where the asymmetry is near 1, Vzz's sign and axis say little.", "The remaining notes are on the crystal's structure and ground state.", "The crystal's relaxation moved far from the starting structure."]}, "run_times": {"this_property": ["r²SCAN single point with electric field gradients (18 atoms, 120 k-points): 14 s on 16 vCPUs (Intel Xeon).", "r²SCAN single point (18 atoms, 120 k-points): 30 s on 16 vCPUs (Intel Xeon).", "Together these used 12 vCPU-minutes."]}}